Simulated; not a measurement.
{"property": "core-level binding energies and their shifts (XPS)", "surface": "bare AlN(10-10)", "species": "MoO2Cl2 (dichlorodioxomolybdenum), after a reaction on the surface. It is split into ClMoO2 (bonded to the surface's Al and N) and Cl (bonded to the surface's Al). Within the adsorbate 1 Mo–Cl bond opened. Within the slab 1 Al–N bond opened and 1 Al–N bond formed.", "structure_from": "r²SCAN+rVV10 in our DFT code relaxed it, after a search with a learned potential. That search was for the whole adsorbate and met this product on the way, so other products may lie lower, and the barrier to it wasn't calculated. In that functional it lies at -4.87 eV from the clean slab and the free adsorbate.", "series": ["Core levels of the products of the adsorption of compounds of Mo on bare AlN(10-10), changing the ligands", "Core levels of the products of the adsorption of MoO2Cl2 on the bare nonpolar faces of hexagonal semiconductors, changing the compound", "Core levels of the products of the adsorption of MoO2Cl2 on AlN(10-10), changing how the surface is ended"], "slab": "The slab was cut from the bulk crystal, with 4 bilayers and a bare, relaxed back. The lowest 2 are held. Here its cell has 48 Al, 48 N, Mo, 2 O and 2 Cl in all, on 0.93 nm², which makes 1.08 of the added species per nm².", "definition": "A binding energy is the energy that takes one electron out of that atom's core shell, with the other electrons relaxed and the nuclei held, as in the main line of an X-ray photoelectron spectrum (XPS). It counts from the clean face's vacuum level, with the substrate's own lines held where they are on the clean face, as spectra are aligned in practice. A measured spectrum counts from the sample's Fermi level, and so lies several eV lower, so it's the distances between the lines here, the substrate's included, that compare with one. A shift is this line less the other, so that a positive one is a higher binding energy. Its initial-state part is the change in the depth of the shell's Kohn–Sham level without a hole, and its final-state part is the rest, which is negative where the hole is better screened. Satellites, multiplets and vibrations are left out.", "method": "Plane-wave PAW DFT in VASP 6.6.1, in r²SCAN, HSE06 and PBEsol, all on that one structure, with a cutoff of 450 eV, real-space projectors, Gaussian smearing of 0.05 eV, the Γ point, and the Coulomb kernel cut off across the vacuum. The PAW files are Al_GW, N_GW, Mo_sv, O and Cl_GW. Each energy is the difference of two self-consistent total energies, with and without the hole (ΔSCF). The hole is spherical and has no spin, and the rest of the core is frozen. The runs have no spin. The electron leaves the slab. Our own classical correction turns the thin slab, with a hole in every cell, into a thick solid with one hole. It treats the hole as a charge in a layered dielectric (after Komsa and Pasquarello, Phys. Rev. Lett. 110, 095505, 2013), whose permittivity is the slab's own answer to a field in r²SCAN. With a hole the bands' fillings are held, with few or no empty bands, so VASP's warnings of too few bands and of their order are expected. The energy is minimised until a step gains under 3 meV, or for at most 16 steps (twice, if those still gain over 30), in PBEsol from the ground state's orbitals, and then in each other functional from the last one's. That aims at the state which grows out of the ground state, though where the hole pulls an empty level down, electrons can drift into it. Charges are Bader's, from critic2, and count the hole's own. They're only a rough guide to a shift, since a hole makes its atom's basin swell, and the border between two atoms of one element moves easily. So a species' gain of Bader electrons overstates what the hole draws from the slab, most of all where its atom is bonded to the surface. A bond here is a distance within about 0.4 Å of the sum of two covalent radii.", "scale": "", "known_errors": "Our lab check was on OH, water and small molecules on oxides, half of them on TiO₂. r²SCAN missed 14 measured shifts between two lines of one element in one sample by 0.30 eV on average, or 11% of their mean size (HSE06 by 0.31 eV and PBEsol by 0.29 eV), and by 1.1 at most, and had the right sign in 14 of the 14 of 0.2 eV or more. It missed 4 distances between lines of unlike elements by 0.34 eV on average, or 0.16% (HSE06 by 0.26 eV and PBEsol by 0.53 eV), and by 0.5 at most. That met our own marks. It had no case like this one, with such a species on this sort of substrate, so these values' errors may be larger. A transition metal's own line in a compound is less sure: r²SCAN missed 6 measured shifts of Ti, Cr, Fe and Co between gases by 0.45 eV on average, or 18% (HSE06 by 0.30 eV). The scale of Mo and Al is set in a metallic crystal, and carries over to other materials less well. On such scales r²SCAN's binding energies of gases were off from measurements by -0.1 to +0.1 eV for Sn, -1.2 to -0.3 eV for Ti, -1.1 to -0.3 eV for Cr, +0.3 to +0.4 eV for Fe and +0.2 to +0.9 eV for Co (at most 0.3%), and no other element was tested. A distance between such a line and another element's has that error too, and shifts between like compounds should be surer. On the molecules by which we chose the PAW files, r²SCAN's shifts differed on average from those of all-electron PySCF, whose whole core relaxes, by 0.17 eV for Mo (3%; 4 molecules; 0.04 eV in the final-state part alone), 0.09 eV for Cl (3%; 7 molecules; 0.03 eV in the final-state part alone), 0.03 eV for O (2%; 8 molecules; 0.05 eV in the final-state part alone), 0.15 eV for Al (6%; 6 molecules; 0.09 eV in the final-state part alone) and 0.04 eV for N (1%; 8 molecules; 0.02 eV in the final-state part alone). In tests on a few insulators and semiconductors, a line moved by 0.03 eV on average and 0.16 at most with the holes twice as far apart, at the same coverage (21 holes, in PBEsol); by 0.03 eV on average and 0.10 at most with a thicker slab (9 holes, in PBEsol); by 0.01 eV on average and 0.08 at most with a finer k-mesh (15 holes, in PBEsol); by 0.03 eV on average and 0.13 at most with a cutoff of 600 eV and exact projectors (9 holes, in r²SCAN). Between our thin slabs of one compound, the distance of the substrate's own lines from each other varies by up to about 0.4 eV (0.7 in SrTiO₃). No shift of a surface species from a free molecule was checked against measurements, and such a one also has the error of the face's vacuum level. The lines are for this coverage, and include the field of the species in the other cells. In three PBEsol tests outside metals, a quarter of the coverage moved a line by 0.14 to 0.37 eV, or 14 to 27% of the species' change to the vacuum level. A line also depends on its structure: bonds 0.02 Å shorter moved one molecule's Hf 4f by 0.22 eV.", "not_calculated": "The lines of 1 further sort of atom in or beside the species.", "substrate": {"about": "Its own lines are of a hole on one atom near the clean slab's middle, which is only 4 Å under its outermost atoms, moved by their initial-state shifts to the mean of that element's atoms there.", "binding_energy_eV": {"Al 2p3/2": {"r²SCAN": 77.53, "HSE06": 77.4, "PBEsol": 77.48}, "N 1s": {"r²SCAN": 401.11, "HSE06": 401.12, "PBEsol": 401.35}}, "electronic_permittivity_in_the_slab's_middle_in_r²SCAN": 4.3, "change_of_the_vacuum_level_from_the_clean_face's_in_r²SCAN_eV": 1.5}, "lines": [{"line": "Mo 3d5/2", "atom": "Mo1", "which_is": "Mo in ClMoO2, bonded to 2 O and Cl, and to 2 N of the surface", "atoms_like_it_with_itself": 1, "bond_lengths_ang": {"O": [1.67, 1.84], "Cl": [2.71], "surface N": [1.84, 2.18]}, "height_over_the_clean_face's_outermost_heavy_atom_ang": 1.4, "doubt": "Its energy was slow to settle, probably as electrons drifted into a level that the hole pulls down. So every functional's value may include some or all of that transfer, and a measured line may be split, or lie higher. The functionals differ by over 1 eV, which is far more than usual.", "binding_energy_eV": {"r²SCAN": 236.26, "HSE06": 237.0, "PBEsol": 235.91}, "shifts": [{"from": "free MoO2Cl2's Mo bonded to 2 O and 2 Cl", "eV": {"r²SCAN": -3.35, "HSE06": -3.27, "PBEsol": -3.23}, "initial-state_part_in_r²SCAN_eV": -1.19, "final-state_part_in_r²SCAN_eV": -2.16}], "in_r²SCAN": {"bader_charge_without_and_with_the_hole_e": [2.45, 2.09], "species'_gain_of_bader_electrons_with_the_hole": 0.81, "correction_for_the_hole's_images_already_included_eV": 3.41}}, {"line": "Cl 2p3/2", "atom": "Cl2", "which_is": "Cl, bonded to Al of the surface", "atoms_like_it_with_itself": 1, "bond_lengths_ang": {"surface Al": [2.14]}, "height_over_the_clean_face's_outermost_heavy_atom_ang": 2.1, "binding_energy_eV": {"r²SCAN": 202.79, "HSE06": 202.71, "PBEsol": 202.87}, "shifts": [{"from": "free MoO2Cl2's Cl bonded to Mo", "eV": {"r²SCAN": -3.75, "HSE06": -3.88, "PBEsol": -3.7}, "initial-state_part_in_r²SCAN_eV": -2.84, "final-state_part_in_r²SCAN_eV": -0.91}], "in_r²SCAN": {"bader_charge_without_and_with_the_hole_e": [-0.82, 0.0], "species'_gain_of_bader_electrons_with_the_hole": 0.16, "correction_for_the_hole's_images_already_included_eV": 3.63}}, {"line": "O 1s", "atom": "O3", "which_is": "O in ClMoO2, bonded to Mo, and to Al of the surface", "atoms_like_it_with_itself": 1, "bond_lengths_ang": {"Mo": [1.84], "surface Al": [1.75]}, "height_over_the_clean_face's_outermost_heavy_atom_ang": 1.7, "binding_energy_eV": {"r²SCAN": 535.2, "HSE06": 535.15, "PBEsol": 535.34}, "shifts": [{"from": "free MoO2Cl2's O bonded to Mo", "eV": {"r²SCAN": -3.19, "HSE06": -3.29, "PBEsol": -3.12}, "initial-state_part_in_r²SCAN_eV": -1.92, "final-state_part_in_r²SCAN_eV": -1.27}], "in_r²SCAN": {"bader_charge_without_and_with_the_hole_e": [-1.22, -0.77], "species'_gain_of_bader_electrons_with_the_hole": 0.41, "correction_for_the_hole's_images_already_included_eV": 3.49}}, {"line": "Cl 2p3/2", "atom": "Cl4", "which_is": "Cl in ClMoO2, bonded to Mo, and to Al of the surface", "atoms_like_it_with_itself": 1, "bond_lengths_ang": {"Mo": [2.71], "surface Al": [2.2]}, "height_over_the_clean_face's_outermost_heavy_atom_ang": 2.2, "binding_energy_eV": {"r²SCAN": 203.62, "HSE06": 203.59, "PBEsol": 203.68}, "shifts": [{"from": "free MoO2Cl2's Cl bonded to Mo", "eV": {"r²SCAN": -2.93, "HSE06": -3.0, "PBEsol": -2.89}, "initial-state_part_in_r²SCAN_eV": -1.74, "final-state_part_in_r²SCAN_eV": -1.19}], "in_r²SCAN": {"bader_charge_without_and_with_the_hole_e": [-0.74, 0.0], "species'_gain_of_bader_electrons_with_the_hole": 0.26, "correction_for_the_hole's_images_already_included_eV": 3.61}}, {"line": "O 1s", "atom": "O5", "which_is": "O in ClMoO2, bonded to Mo", "atoms_like_it_with_itself": 1, "bond_lengths_ang": {"Mo": [1.67]}, "height_over_the_clean_face's_outermost_heavy_atom_ang": 2.9, "binding_energy_eV": {"r²SCAN": 535.24, "HSE06": 535.26, "PBEsol": 535.38}, "shifts": [{"from": "free MoO2Cl2's O bonded to Mo", "eV": {"r²SCAN": -3.15, "HSE06": -3.18, "PBEsol": -3.09}, "initial-state_part_in_r²SCAN_eV": -1.44, "final-state_part_in_r²SCAN_eV": -1.71}], "in_r²SCAN": {"bader_charge_without_and_with_the_hole_e": [-0.75, -0.49], "species'_gain_of_bader_electrons_with_the_hole": 0.51, "correction_for_the_hole's_images_already_included_eV": 3.52}}, {"line": "Al 2p3/2", "atom": "Al6", "which_is": "surface Al bonded to 3 N, and to O of the species", "atoms_like_it_with_itself": 1, "bond_lengths_ang": {"N": [1.87, 1.87, 1.95], "species O": [1.75]}, "height_over_the_clean_face's_outermost_heavy_atom_ang": 0.1, "binding_energy_eV": {"r²SCAN": 78.34, "HSE06": 78.23, "PBEsol": 78.25}, "shifts": [{"from": "the substrate's own line", "eV": {"r²SCAN": 0.81, "HSE06": 0.83, "PBEsol": 0.77}, "initial-state_part_in_r²SCAN_eV": 0.6, "final-state_part_in_r²SCAN_eV": 0.21}], "in_r²SCAN": {"bader_charge_without_and_with_the_hole_e": [2.43, 2.76], "correction_for_the_hole's_images_already_included_eV": 3.34}}, {"line": "N 1s", "atom": "N7", "which_is": "surface N bonded to 2 Al, and to Mo of the species", "atoms_like_it_with_itself": 1, "bond_lengths_ang": {"Al": [1.89, 1.89], "species Mo": [1.84]}, "height_over_the_clean_face's_outermost_heavy_atom_ang": 0.2, "binding_energy_eV": {"r²SCAN": 401.43, "HSE06": 401.52, "PBEsol": 401.66}, "shifts": [{"from": "the substrate's own line", "eV": {"r²SCAN": 0.33, "HSE06": 0.39, "PBEsol": 0.3}, "initial-state_part_in_r²SCAN_eV": 0.7, "final-state_part_in_r²SCAN_eV": -0.37}], "in_r²SCAN": {"bader_charge_without_and_with_the_hole_e": [-1.74, -1.43], "correction_for_the_hole's_images_already_included_eV": 3.43}}, {"line": "Al 2p3/2", "atom": "Al8", "which_is": "surface Al bonded to 3 N, and to Cl of the species", "atoms_like_it_with_itself": 1, "bond_lengths_ang": {"N": [1.79, 1.91, 1.95], "species Cl": [2.14]}, "height_over_the_clean_face's_outermost_heavy_atom_ang": 0.1, "binding_energy_eV": {"r²SCAN": 77.48, "HSE06": 77.36, "PBEsol": 77.42}, "shifts": [{"from": "the substrate's own line", "eV": {"r²SCAN": -0.05, "HSE06": -0.05, "PBEsol": -0.06}, "initial-state_part_in_r²SCAN_eV": -0.21, "final-state_part_in_r²SCAN_eV": 0.16}], "in_r²SCAN": {"bader_charge_without_and_with_the_hole_e": [2.4, 2.66], "correction_for_the_hole's_images_already_included_eV": 3.38}}, {"line": "Al 2p3/2", "atom": "Al9", "which_is": "surface Al bonded to 3 N, and to Cl of the species", "atoms_like_it_with_itself": 1, "bond_lengths_ang": {"N": [1.84, 1.86, 1.92], "species Cl": [2.2]}, "height_over_the_clean_face's_outermost_heavy_atom_ang": 0.0, "binding_energy_eV": {"r²SCAN": 78.27, "HSE06": 78.18, "PBEsol": 78.16}, "shifts": [{"from": "the substrate's own line", "eV": {"r²SCAN": 0.74, "HSE06": 0.77, "PBEsol": 0.68}, "initial-state_part_in_r²SCAN_eV": 0.64, "final-state_part_in_r²SCAN_eV": 0.1}], "in_r²SCAN": {"bader_charge_without_and_with_the_hole_e": [2.4, 2.65], "correction_for_the_hole's_images_already_included_eV": 3.38}}, {"line": "N 1s", "atom": "N10", "which_is": "surface N bonded to 3 Al, and to Mo of the species", "atoms_like_it_with_itself": 1, "bond_lengths_ang": {"Al": [1.86, 1.92, 1.96], "species Mo": [2.18]}, "height_over_the_clean_face's_outermost_heavy_atom_ang": 0.1, "binding_energy_eV": {"r²SCAN": 401.08, "HSE06": 401.15, "PBEsol": 401.34}, "shifts": [{"from": "the substrate's own line", "eV": {"r²SCAN": -0.03, "HSE06": 0.03, "PBEsol": -0.01}, "initial-state_part_in_r²SCAN_eV": 0.23, "final-state_part_in_r²SCAN_eV": -0.26}], "in_r²SCAN": {"bader_charge_without_and_with_the_hole_e": [-2.13, -1.66], "correction_for_the_hole's_images_already_included_eV": 3.4}}], "agreement_of_the_functionals": {"shifts_whose_sign_they_agree_on": 8, "shifts_whose_sign_they_disagree_on": 0, "other_shifts_within_0.1_eV_of_zero_in_one_or_more": 2, "their_mean_span": "0.10 eV, or 5% of the shifts' mean size"}, "clean_face's_top_atoms'_binding_energies_in_r²SCAN_eV": ["N bonded to 3 Al, 0.0 Å deep: 400.17", "Al bonded to 3 N, 0.2 Å deep: 78.31", "Al bonded to 4 N, 0.8 Å deep: 77.14", "N bonded to 4 Al, 0.8 Å deep: 401.69"], "structure": {"about": "In Å, with z along the outward normal. The atoms with lines are numbered, and the rest of the species and the slab's nearest atoms follow.", "cell_ang": [[10.556, 0.0, 0.0], [-4.685, 8.773, 0.0], [0.0, 0.0, 22.0]], "atoms": ["Mo1 0.00 0.00 0.00", "Cl2 -3.12 1.78 0.71", "O3 1.59 -0.90 0.23", "Cl4 -0.88 -2.46 0.74", "O5 -0.26 0.82 1.44", "Al6 2.19 -1.55 -1.29", "N7 0.59 1.20 -1.27", "Al8 -3.45 2.35 -1.33", "Al9 -0.95 -2.29 -1.46", "N10 -1.63 -0.50 -1.36", "N -4.29 3.91 -1.52", "N -2.10 -3.45 -2.31", "Al -0.89 0.87 -2.39", "N 0.69 -2.01 -2.30", "N 3.44 -0.54 -2.24", "Al 1.90 2.23 -2.17", "N -4.39 0.96 -2.23", "N -1.77 2.53 -2.30", "N 3.12 -3.25 -1.51", "Al -3.44 -0.68 -2.10", "Al 1.46 -3.74 -2.37", "Al 4.46 -2.14 -2.30", "Al -5.91 3.64 -2.24", "N 5.67 -4.85 -2.24", "Al 3.93 -4.88 -1.62", "Al 0.38 -1.41 -4.06", "Al -2.36 -2.87 -4.10", "N -0.52 0.27 -4.10", "Al 4.43 0.86 -1.57", "Al -3.76 -3.53 -1.59", "Al -4.70 1.50 -4.06", "N -3.23 -1.19 -4.02", "N 3.55 2.39 -1.45", "N 2.17 1.71 -4.02"]}, "run_times": ["the ground state of a slab in VASP, in PBEsol and then r²SCAN and then HSE06, with its answer to a field (101 atoms): 597 s on 16 vCPUs (AMD EPYC).", "a core hole of a slab in VASP, in PBEsol and then r²SCAN and then HSE06, 10 runs (101 atoms): 305 to 1,039 s each on 16 vCPUs (AMD EPYC, Intel Xeon)."]}